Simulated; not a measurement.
{"formula": "PdAg4Zn15", "space_group": "P4/mmm", "property": "orbital make-up of the electronic states", "method": {"name": "r²SCAN, with Löwdin's projections of the states", "program": "our DFT code", "known_error": "In our tests on 61 crystals, our DFT code and VASP agreed within 0.05 eV on a centre and 1 point on a share nine times in ten, but another choice of orbitals often changes a share by 10 to 60% of itself, and typically moves a centre by 0.1 eV, or by 0.3 for an early metal's d and 0.7 for a metal's p."}, "notes": ["Our DFT code projects the states on free atoms' orbitals, made orthogonal by Löwdin's method, and our own script averages over energy, so counts and shares are approximate.", "A shell's centre is the mean energy of the middle 80% of its filled states, over all its element's atoms, and its marks are the means around their 10% and 90% points. Its count includes its share of the bonds, so a formally empty shell has one too.", "In our tests against measurement (in arXiv:1505.05245 and arXiv:2007.11150), r²SCAN put the d states of Zn and Cd 1.6 to 3.2 eV too high.", "Energies are from the Fermi level, and states are counted down to −12 eV, or −17 for Zn 3d. A shell may have gaps between its marks, so its centre is a mean and needn't be a level. Weight in a distant band can pull a mark far out, and the centre too.", "Densities of states are of both spins, and are converged to about 5%, except beside narrow peaks and in dips. Those at the Fermi level are averaged over about 0.1 eV, so beside a steep edge they take in its tail."], "caution": "Some of these results are doubtful; see the notes after them.", "structure": {"cell": {"a": 3.887, "c": 19.28}, "sites": [["Pd", "1a", 0, 0, 0], ["Ag", "2g", 0, 0, 0.1977], ["Ag", "2g", 0, 0, 0.3991], ["Zn", "1c", 0.5, 0.5, 0], ["Zn", "2e", 0, 0.5, 0.5], ["Zn", "2h", 0.5, 0.5, 0.1969], ["Zn", "2h", 0.5, 0.5, 0.3991], ["Zn", "4i", 0, 0.5, 0.0961], ["Zn", "4i", 0, 0.5, 0.2981]], "relaxed_in": "r²SCAN", "starting_structure": "a calculated one from the Alexandria database"}, "values": {"filled_shells": {"Pd 4d": {"electrons_per_atom": 9.6, "centre_eV": -3.64, "lower_mark_eV": -5.6, "upper_mark_eV": -2.2}, "Ag 4d": {"electrons_per_atom": 9.8, "centre_eV": -5.86, "lower_mark_eV": -7.5, "upper_mark_eV": -4.9}, "Zn 3d": {"electrons_per_atom": 10.0, "centre_eV": -8.02, "lower_mark_eV": -8.6, "upper_mark_eV": -7.3}}, "states_at_the_fermi_level_per_eV_per_atom": 0.21, "mean_states_per_eV_per_atom_in_ranges_from_the_fermi_level": {"−1.5 to 0 eV": 0.25, "−0.3 to 0 eV": 0.23, "0 to 0.3 eV": 0.25, "0 to 1.5 eV": 0.27}, "shares_at_the_fermi_level_percent": {"Pd 4d": 3, "Ag 4d": 3, "Zn 3d": 1, "the rest": 93}, "states_at_the_fermi_level_per_eV_per_atom_of_its_element": {"Pd 4d": 0.12, "Ag 4d": 0.029, "Zn 3d": 0.004}}, "ground_state": {"method": "r²SCAN", "program": "our DFT code", "energy_above_hull_meV_per_atom": 44, "magnetic_order": "none"}, "notes_on_the_results": {"notes": ["Within 1.5 eV of the Fermi level the density of states, per eV and atom and averaged over about 0.1 eV, is highest (0.31) at +0.85 eV. Within 1.5 eV of the Fermi level it is lowest (0.21) at the Fermi level.", "The rest of the states lies in shells that aren't named, such as most elements' outer s, or in no orbital, as between the atoms. At the Fermi level it is so large that the named shells are a poor description. Most metals' empty p shells aren't projected on, so their neighbours' counts and shares take in part of that weight."]}, "run_times": {"this_property": ["Our DFT code, r²SCAN single point with density of states (20 atoms, 243 k-points, 1,156-point k-mesh for the density of states): 23 s on 16 vCPUs (AMD EPYC)."]}}